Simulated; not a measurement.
{"formula": "CrCo7", "space_group": "P-6m2", "property": "magnetic ground state among collinear orders", "method": {"name": "r²SCAN", "program": "dft", "known_error": "On metals of V to Ni other than oxides and halides in our tests, it told rightly whether a magnet has a net moment or is an antiferromagnet in 82 of 96, made strong magnets' net moments 14% too large on average, and gave moments to 13 of 22 that have no magnetic order. Its competing phases and elements may have used any of our builds. Put on one zero, their energies agreed within 0.13 meV per atom in nine of ten, but about one magnetic run in fifty ended in another state."}, "notes": ["The moments are spins alone, and a site's is that within a sphere whose radius is about 0.4 of its atom's shortest bond.", "A label such as Co1 counts that element's sites, in the structure's order.", "Moments that are too large can reverse the polarisation's sign, as they do in iron.", "r²SCAN puts the magnetic metals Cr, Fe and Co too low in energy beside many of their compounds, so one that has been made can seem unstable, most of all where that element is among its competing phases.", "In our tests r²SCAN made most magnetic metals' net moments too large, a few by over half. A weak moment can be several times too large, and even a large one may not be real."], "caution": "Some of these results are doubtful; see the notes after them.", "structure": {"cell": {"a": 5.002, "c": 4.01}, "sites": [["Cr", "1a", 0, 0, 0], ["Co", "1d", "1/3", "2/3", 0.5], ["Co", "3j", 0.5003, 0.4997, 0], ["Co", "3k", 0.8298, 0.1702, 0.5]], "relaxed_in": "r²SCAN", "starting_structure": "a calculated one from the Alexandria database"}, "values": {"magnetic_order": "ferrimagnetic", "kind_of_order_is_decided_in_this_method": true, "net_moment_μB_per_formula_unit": 8.11, "magnetisation_T": 1.09, "site_moments_μB": {"Cr": -2.82, "Co1": 1.92, "Co2": 1.68, "Co3": 1.7}, "spin_polarisation_at_fermi_level_percent": -63, "list_of_orders": [{"order": "the ground state's order (spins opposed in none of the Co3–Co3 pairs at 2.45 Å, none of the Co2–Co3 pairs at 2.46 Å, all of the Co3–Cr pairs at 2.49 Å and all of the Co2–Cr pairs at 2.50 Å)", "energy_meV_per_magnetic_atom": 0}, {"order": "spins opposed in none of the Co3–Co3 pairs at 2.45 Å, half of the Co2–Co3 pairs at 2.46 Å, half of the Co3–Cr pairs at 2.49 Å and all of the Co2–Cr pairs at 2.50 Å (2.2 μB on Cr)", "energy_meV_per_magnetic_atom": 136}, {"order": "spins opposed in none of the Co3–Co3 pairs at 2.45 Å, half of the Co2–Co3 pairs at 2.46 Å, half of the Co3–Cr pairs at 2.49 Å and none of the Co2–Cr pairs at 2.50 Å (1.8 μB on Cr)", "energy_meV_per_magnetic_atom": 159}]}, "ground_state": {"method": "r²SCAN", "program": "dft", "energy_above_hull_meV_per_atom": 108}, "notes_on_the_results": {"notes": ["By their coarse meshes of k-points, the list's energies can be several meV off.", "The polarisation is averaged over about 0.1 eV, and is negative since it favours the minority spin.", "Spins are parallel out to 2.47 Å, and opposed in all of the Co3–Cr pairs at 2.49 Å and in none of the Co1–Co3 pairs at 2.50 Å.", "This is the lowest state found from 45 collinear starts. The list's distances and energies, per Cr or Co atom, are from rougher runs with fewer k-points, on the structure relaxed from parallel spins. Some spins of a parallel start turned over by themselves, so there is no relaxed parallel state to compare with. The list leaves out further states, from +207 up."]}}